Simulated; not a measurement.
{"formula": "VO(SO4)·6H2O", "space_group": "P-1", "property": "Bader charges", "method": {"name": "r²SCAN+U+rVV10 (U = 1 eV on V), with Bader's analysis of the density", "program": "our DFT code", "known_error": "In our tests on over 100 crystals, our DFT code's and VASP's mean charges of an element differed by 0.01 e in the median, and by about 0.3 e at most, in perchlorates, where our DFT code's match a calculation with all the electrons."}, "notes": ["Sites are numbered by element in the order of the structure's list, and are given only where an element's atoms differ by 0.05 e or more.", "A Bader charge is not an oxidation state: in a salt it's usually smaller, and in an alloy it also counts how the atoms share the space.", "Our own script averages the atoms' charges, and gives any maximum of the density on a bond between two like atoms of a non-metal or metalloid to those atoms.", "The remaining notes are on the crystal's structure and ground state.", "r²SCAN+U+rVV10 can choose the wrong magnetic order, or give one to a crystal that really has none.", "A U can give moments to a compound with one d electron that really has none, as it does the metal SrVO₃, and VO₂, whose ions really pair."], "caution": "The crystal's structure or ground state is in some doubt; see the notes after the results.", "values": {"mean_charges_e": {"V": 2.19, "H": 0.65, "S": 4.08, "O": -1.28}, "charges_of_unlike_sites_e": {"O1": -1.27, "O2": -0.85, "O3": -1.26, "O4": -1.27, "O5": -1.27, "O6": -1.43, "O7": -1.24, "O8": -1.42, "O9": -1.42, "O10": -1.28, "O11": -1.41}, "mean_basin_volumes_Å3": {"V": 7.3, "H": 1.6, "S": 3.6, "O": 16.9}}, "structure": {"cell": {"a": 6.136, "b": 7.345, "c": 9.879, "alpha": 93.13, "beta": 102.72, "gamma": 94.18}, "sites": [["V", "2i", 0.0795, 0.2705, 0.2919], ["H", "2i", -0.0098, 0.9535, 0.1476], ["H", "2i", 0.121, 0.4269, 0.6809], ["H", "2i", 0.1413, 0.6311, 0.3854], ["H", "2i", 0.1773, 0.3132, 0.0341], ["H", "2i", 0.1932, 0.5144, 0.0979], ["H", "2i", 0.2601, -0.0027, 0.1868], ["H", "2i", 0.2155, 0.9117, 0.4772], ["H", "2i", 0.2903, 0.7418, 0.9064], ["H", "2i", 0.336, 0.8682, 0.7859], ["H", "2i", 0.3961, 0.8771, 0.3888], ["H", "2i", 0.4913, 0.4379, 0.3169], ["H", "2i", 0.5171, 0.2775, 0.4254], ["S", "2i", 0.4339, 0.2292, 0.8251], ["O", "2i", 0.0302, 0.5277, 0.3443], ["O", "2i", 0.0624, 0.1613, 0.4252], ["O", "2i", 0.1148, 0.0506, 0.1666], ["O", "2i", 0.1308, 0.3896, 0.1052], ["O", "2i", 0.2492, 0.7573, 0.8049], ["O", "2i", 0.2499, 0.1881, 0.8955], ["O", "2i", 0.312, 0.8219, 0.4523], ["O", "2i", 0.3557, 0.7075, 0.073], ["O", "2i", 0.3768, 0.3679, 0.7234], ["O", "2i", 0.4124, 0.3389, 0.3552], ["O", "2i", 0.4733, 0.0566, 0.748]], "relaxed_in": "r²SCAN+U+rVV10 (U = 1 eV on V)", "starting_structure": "a measured one from the Crystallography Open Database"}, "ground_state": {"method": "r²SCAN+U+rVV10", "program": "our DFT code", "energy_above_hull_meV_per_atom": 1, "magnetic_order": "ferromagnetic", "kind_of_order_is_decided_in_this_method": false}, "notes_on_the_results": {"notes": ["The remaining notes are on the crystal's structure and ground state.", "Its volume ends 5% smaller than in the measured structure from which it began. The calculation leaves out thermal and zero-point expansion.", "The magnetic order is undecided, since the lowest states are too close to rank with confidence.", "The gap depends on the order: in r²SCAN+U+rVV10 and on the same k-points, another state, with opposed spins and no net moment, has a gap that is 0.06 eV wider."]}, "run_times": {"this_property": ["Our DFT code, r²SCAN+U+rVV10 single point with Bader charges (50 atoms, 96 k-points, spin-polarised): 97 s on 16 vCPUs (AMD EPYC)."]}}